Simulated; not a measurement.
{"formula": "Pr2O3", "space_group": "P-3m1", "property": "relaxed structure and ground state", "method": {"name": "RPBE", "program": "our DFT code", "in_general": "The crystal is relaxed with density functional theory in our DFT code, a plane-wave PAW code, using RPBE, a GGA functional, with spin. DFT starts from a learned potential's guess (PET-MAD or PET-OMat) where that lies near the starting structure, and from the starting structure too where the guess goes far. A few collinear magnetic orders are tried wherever a moment survives, and the relaxation keeps the starting symmetry unless such an order lowers it. All this is at 0 K, for perfectly ordered crystals, without zero-point energy, spin–orbit coupling, a Hubbard U or long-range dispersion forces.", "caveats": ["Holding 4f in the core can leave false steps in formation energy against La and Lu, which keep it in the valence. We haven't measured them in RPBE. A frozen 4f shell overstates the lanthanides' contraction. In our r²SCAN tests against measured cells, insulators' volumes were typically 2% too large with Pr or Nd and 1 to 2% too small with Dy to Tm, against 0.5% too large with Y, La or Lu.", "A structure of 1926 has it in P321. This is the accepted one, in P-3m1.", "Our PAW files hold the 4f electrons of Pr in the core, as those of a trivalent ion, so its 4f moments and levels are left out unless a method treats that shell by name."]}, "notes": ["Pr is calculated as trivalent, with its 4f electrons held in the core, so their moment and levels are left out. Its PAW file is pslibrary's, regenerated by Quantum ESPRESSO 7.5's atomic code with an added f projector that was set by agreement with VASP.", "Holding 4f in the core can leave false steps in formation energy against La and Lu, which keep it in the valence. We haven't measured them in RPBE. A frozen 4f shell overstates the lanthanides' contraction. In our r²SCAN tests against measured cells, insulators' volumes were typically 2% too large with Pr or Nd and 1 to 2% too small with Dy to Tm, against 0.5% too large with Y, La or Lu."], "values": {"volume_Å3_per_atom": 16.71, "density_g_per_cm3": 6.55, "formation_energy_eV_per_atom": -3.071, "band_gap_eV": 3.79, "least_direct_gap_eV": 4.2, "magnetic_order_without_4f_moments": "none"}, "structure": {"cell": {"a": 3.932, "c": 6.241}, "sites": [["Pr", "2d", "1/3", "2/3", 0.25], ["O", "1a", 0, 0, 0], ["O", "2d", "1/3", "2/3", 0.6441]], "relaxed_in": "RPBE", "starting_structure": "a calculated one from the Materials Project", "before_relaxation": {"space_group": "P-3m1", "cell": {"a": 3.889, "c": 6.059}, "sites": [["Pr", "2d", "1/3", "2/3", 0.2472], ["O", "1a", 0, 0, 0], ["O", "2d", "1/3", "2/3", 0.6455]]}}, "notes_on_the_results": {"notes": ["Relaxed Pr₂O₃: space group P-3m1, 5 atoms in the primitive cell, 16.71 Å³ per atom, 6.55 g/cm³", "Neighbours: Pr has 7 O (3 at 2.36, 1 at 2.46 and 3 at 2.75 Å). O1 has 6 Pr at 2.75 Å. O2 has 4 Pr (3 at 2.36 and 1 at 2.46 Å). The shortest Pr–Pr distance is 3.86 Å.", "Formation energy: −3.071 eV per atom, from double hcp Pr (space group P6_3/mmc) and O₂ molecules.", "Magnetism: no moments survive from a start with parallel spins. Pr's 4f moment is left out, since its 4f electrons are held in the core.", "Band gap (RPBE): 3.79 eV, indirect, from Γ to K. The least direct gap is 4.20 eV, at K."]}, "run_times": {"this_calculation": ["Our DFT code, RPBE single point, 2 runs (5 atoms): 3 s (144 k-points, spin-polarised) and 5 s (450 k-points) on 4 vCPUs.", "Our DFT code, RPBE relaxation (5 atoms, 144 k-points, 7 steps): 6 s on 4 vCPUs (AMD EPYC).", "Our DFT code, RPBE single point with band energies, 2 runs (5 atoms, 144 k-points): 1 s (bands at 8 k-points) and 3 s (bands at 100 k-points) on 4 vCPUs (AMD EPYC).", "Together these used 72 vCPU-seconds."]}}